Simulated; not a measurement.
{"formula": "Hf3ZrC2Se2", "space_group": "P3m1", "property": "electric field gradients and quadrupole couplings", "method": {"name": "r²SCAN", "program": "dft", "known_error": "In our tests on 74 crystals, 83 quadrupole couplings of various elements lay typically 10% from the measured ones, and within 25% four times in five, though small ones can be far off."}, "notes": ["The gradients are for atoms at rest. Vzz is the tensor's principal value of largest size. A coupling is the size of eQVzz/h, for the isotope's tabulated quadrupole moment Q (Stone, IAEA, INDC(NDS)-0833, 2021). A site's number counts its element's sites in the structure's order.", "Spin–orbit coupling is left out, which can move the gradients at and beside Hf. In our tests it moved some heavy elements' by next to nothing, and Bi's in Bi₂Se₃ by over half."], "structure": {"cell": {"a": 3.446, "c": 12.454}, "sites": [["Hf", "1a", 0, 0, 0], ["Hf", "1a", 0, 0, 0.3095], ["Hf", "1b", "1/3", "2/3", 0.4981], ["Zr", "1b", "1/3", "2/3", 0.8092], ["C", "1c", "2/3", "1/3", 0.4035], ["C", "1c", "2/3", "1/3", 0.9089], ["Se", "1a", 0, 0, 0.6513], ["Se", "1b", "1/3", "2/3", 0.1551]], "relaxed_in": "r²SCAN", "starting_structure": "a calculated one from the Open Quantum Materials Database"}, "values": {"sites": {"Hf1": {"Vzz_1e21_V_per_m2": 6.84, "asymmetry": 0.0, "Vzz_axis": "along c", "isotope": "177Hf", "quadrupole_coupling_size_MHz": 557, "highest_NQR_line_MHz": 119}, "Hf2": {"Vzz_1e21_V_per_m2": 5.25, "asymmetry": 0.0, "Vzz_axis": "along c", "isotope": "177Hf", "quadrupole_coupling_size_MHz": 428, "highest_NQR_line_MHz": 91.6}, "Hf3": {"Vzz_1e21_V_per_m2": 4.25, "asymmetry": 0.0, "Vzz_axis": "along c", "isotope": "177Hf", "quadrupole_coupling_size_MHz": 346, "highest_NQR_line_MHz": 74.1}, "Zr": {"Vzz_1e21_V_per_m2": 1.79, "asymmetry": 0.0, "isotope": "91Zr", "quadrupole_coupling_size_MHz": 7.64, "highest_NQR_line_MHz": 2.29}, "C1": {"Vzz_1e21_V_per_m2": 0.23, "asymmetry": 0.0}, "C2": {"Vzz_1e21_V_per_m2": 0.31, "asymmetry": 0.0}, "Se1": {"Vzz_1e21_V_per_m2": 8.41, "asymmetry": 0.0}, "Se2": {"Vzz_1e21_V_per_m2": 8.67, "asymmetry": 0.0}}}, "ground_state": {"method": "r²SCAN", "program": "dft", "energy_above_hull_meV_per_atom": 0, "magnetic_order": "none"}, "notes_on_the_results": {"notes": ["At Zr, C1, C2, Se1 and Se2, a coarser mesh of k-points may change the gradient by up to a quarter, or by 0.04 × 10²¹ V/m² where it is small."]}, "run_times": {"this_property": ["r²SCAN single point with electric field gradients, 2 runs (8 atoms): 18 s (1,620 k-points) and 52 s (3,888 k-points) on 16 vCPUs (AMD EPYC)."]}}